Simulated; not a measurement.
{"formula": "In2O3", "space_group": "Ia-3", "property": "a dopant's or impurity's charge states, levels and formation energy", "of": {"defect": "H on O's site"}, "series": ["Guests on O's site in In2O3 (Ia-3)", "H on O's site in different crystals"], "results": {"r²SCAN": {"method": {"name": "r²SCAN supercell at one k-point, searched from several starting structures in PBEsol, corrected for its size, and set against HSE06's band edges, with the energies of the states that are stable or nearly so from a larger supercell of 160 atoms", "program": "VASP 6.6.1 for the supercells and the alignment of the band edges, and our DFT code for the host's permittivities, gap in HSE06 and competing phases, with our own scripts for the search, the relaxations and the size correction", "known_error": "As it's run here, 16 levels of single donors were 0.12 eV from measured ones on average, or 39% of their mean depth. It gave no value for 4 more, which may be the harder ones. The tests of the method as it's run here weren't blind: the calculation, and our rules for which values count, were refined after results on those cases had been seen, though nothing was fitted to them. With earlier builds and no larger supercell, a blind test missed our pass mark on 20 donors, whose depths were 0.15 eV from measured ones on average (75% of the mean depth). Formation energies were checked only for 8 interstitial 3d metals in Si, and were 0.43 eV (16%) from measured ones on average, and mostly too low.", "formation_energies": "They are VASP's, all lowered by 0.10 eV, which is our DFT code's difference from it on single points at a charge of +1, each with its own elements. That is because VASP's PAW files here are lighter."}, "values": {"host_band_gap_in_HSE06_eV": 2.6, "stable_charges": [1, 0], "further_charges_may_be_stable": true, "transition_levels": [{"charges": "+1/0", "rests_on": "a hydrogen-like model with r²SCAN's band mass", "above_valence_band_eV": 2.58, "below_conduction_band_eV": 0.03, "kind": "shallow donor"}], "formation_energy_with_fermi_level_at_valence_band_top_eV": {"+1": -1.46, "0": 1.12}, "formation_energy_with_fermi_level_in_mid_gap_eV": -0.15, "growth_for_these_energies": {"favours_the_defect": "most", "chemical_potentials_from_elements_at_0_K_eV": {"H": -0.71, "O": -3.07}, "in_equilibrium_with": ["H₂ gas at 1000 K and 1 bar", "solid InO from Alexandria"]}}, "bader_charges": {"method": "Bader's partition of r²SCAN's density in our DFT code, on VASP's structures and spins, in units of e. They are usually much smaller than formal charges.", "by_the_cell's_charge": {"+1": {"guest": -0.53, "atom_that_it_replaces": -1.3, "nearest_neighbours": [{"element": "In", "count": 4, "mean_charge": 1.9, "in_the_perfect_crystal": 1.96}]}}}, "second_code": {"method": "Our DFT code repeated the stable states in r²SCAN as single points on VASP's structures and spins, with its own PAW files and its own energies of the elements. It then searched each for a lower electronic state, with the spin free and the atoms held. The structures, the band edges, any change in a larger supercell and any hydrogen-like estimate are taken from the first calculation, so those aren't checked.", "formation_energy_from_the_elements_in_mid_gap": {"VASP_eV": 2.31, "dft_eV": 2.21, "difference_as_percent": -4.3}, "search_by_charge": {"+1": "It found no state more than 0.05 eV lower."}}}, "HSE06": {"method": {"name": "HSE06 supercell at one k-point, with the atoms relaxed from where r²SCAN left them after a search in PBEsol, and corrected for its size, with r²SCAN's changes of energy in a larger supercell of 160 atoms", "program": "Our DFT code, after the semilocal runs in VASP 6.6.1, with our own scripts for the search, the relaxations and the size correction", "known_error": "As it's run here, 19 levels of single donors were 0.10 eV from measured ones on average, or 32% of their mean depth. It gave no value for 1 more, which may be the harder ones. The tests of the method as it's run here weren't blind: the calculation, and our rules for which values count, were refined after results on those cases had been seen, though nothing was fitted to them. With an earlier build of VASP, no larger supercell and the atoms held, a blind test missed our pass mark on 20 donors, whose depths were 0.13 eV from measured ones on average (59% of the mean depth)."}, "values": {"host_band_gap_eV": 2.61, "stable_charges": [1, 0], "further_charges_may_be_stable": true, "transition_levels": [{"charges": "+1/0", "rests_on": "a hydrogen-like model with r²SCAN's band mass", "above_valence_band_eV": 2.58, "below_conduction_band_eV": 0.03, "kind": "shallow donor"}]}}, "DD-RSH-CAM": {"method": {"name": "DD-RSH-CAM supercell at one k-point, with the atoms relaxed from where r²SCAN left them after a search in PBEsol, and corrected for its size, with r²SCAN's changes of energy in a larger supercell of 160 atoms", "program": "Our DFT code, after the semilocal runs in VASP 6.6.1, with our own scripts for the search, the relaxations and the size correction", "known_error": "As it's run here, 20 levels of single donors were 0.15 eV from measured ones on average, or 50% of their mean depth, and mostly too deep. The tests of the method as it's run here weren't blind: the calculation, and our rules for which values count, were refined after results on those cases had been seen, though nothing was fitted to them. With an earlier build of VASP, no larger supercell and the atoms held, a blind test missed our pass mark on 17 donors, whose depths were 0.19 eV from measured ones on average (79% of the mean depth)."}, "values": {"host_band_gap_eV": 3.68, "stable_charges": [1, 0], "further_charges_may_be_stable": true, "transition_levels": [{"charges": "+1/0", "rests_on": "a hydrogen-like model with r²SCAN's band mass", "above_valence_band_eV": 3.65, "below_conduction_band_eV": 0.03, "kind": "shallow donor"}]}}}, "agreement": "The functionals r²SCAN, HSE06 and DD-RSH-CAM agree that this defect can turn positive (a donor level), and that it is stable at a charge of +1 and 0. A level counts here however deep it is, and needn't dope the crystal. Further charges may be stable in each. The one level that can be compared is (+1/0): r²SCAN, HSE06 and DD-RSH-CAM make it shallow by the same hydrogen-like model, and differ by under 1% of the gap. These results aren't independent: the hybrids start from r²SCAN's structures and spins, or from each other's, and try no other charge, and r²SCAN takes HSE06's band edges.", "formation_energy_from_the_elements_in_mid_gap": {"about": "The guest comes from its element at 0 K, and any atom that it replaces returns to its own, so no compound limits their chemical potentials. The Fermi level is in the middle of HSE06's gap, and each method has its own lowest charge there. The elements have r²SCAN's structures and magnetic orders in each method, but for weak moments and moves worth under 0.05 eV, and any change that r²SCAN found in a larger supercell is added in each. Unless it's noted otherwise, the r²SCAN and rev-vdW-DF2 values are VASP's, shifted by our DFT code's difference from it on single points in r²SCAN. The HSE06 value comes from the same code and supercells as its levels, with no dispersion forces. The rev-vdW-DF2 value comes from single points in VASP on r²SCAN's structures and spins, at each charge within 0.5 eV of the lowest in r²SCAN. HSE06's and rev-vdW-DF2's formation energies haven't been checked against measurements.", "r²SCAN": {"program": "VASP, shifted towards our DFT code", "charge": 1, "energy_eV": 2.21}, "HSE06": {"program": "our DFT code", "charge": 1, "energy_eV": 1.98, "by_charge_with_fermi_level_at_valence_band_top_eV": {"+1": 0.67}}, "rev-vdW-DF2": {"program": "VASP, shifted towards our DFT code", "charge": 1, "energy_eV": 2.13}, "agreement": {"on_the_sign": "they agree", "spread_eV": 0.23, "spread_as_percent_of_the_mean_size": 11}}, "explaining_quantities": {"about": "These are for the first supercell, and the charges that came out stable, except those whose energy is only an estimate. Each functional relaxes from the last one's structure, and stops once it's predicted to gain under 8 meV more (16 in r²SCAN, after its first step), so distances may be a few hundredths of an Å off its own minimum, or still the last one's. One k-point can split bonds that should be equal, by as much as 6% for a soft centre in a narrow gap, and so a splitting of that size doesn't show a real distortion. A guest's move off its site may be false too. Orbitals are Kohn–Sham ones at the supercell's one k-point, which misses the band edges, and count from that functional's own valence-band top with no correction for the cell's charge, so they aren't transition levels. The nearest atoms needn't all be bonded.", "host_band_edges_on_r²SCAN's_structure_with_the_mean_potentials_aligned": {"r²SCAN": {"valence_band_top_eV": 0.0, "conduction_band_bottom_eV": 1.66}, "HSE06": {"valence_band_top_eV": -0.75, "conduction_band_bottom_eV": 1.85}}, "host_static_permittivity_in_r²SCAN_principal_values": [10.5, 10.5, 10.5], "r²SCAN": {"moments_and_shares": "within VASP's atomic spheres", "nearest_atoms_of_the_replaced_atom_Å": {"In": [2.14, 2.18, 2.21, 2.23]}, "by_charge": {"+1": {"nearest_atoms_Å": {"In": [2.07, 2.23, 2.41, 2.47]}, "guest_off_its_site_Å": 0.16, "largest_move_of_a_host_atom_Å": 0.13, "the_cell's_moment_μB": 0, "highest_filled_orbital": {"eV": -0.07, "percent_on_the_guest": 0}, "lowest_empty_orbital": {"eV": 2.62, "percent_on_the_guest": 1}}}}, "HSE06": {"moments_and_shares": "Hirshfeld's and Voronoi's, in our DFT code", "nearest_atoms_of_the_replaced_atom_Å": {"In": [2.14, 2.18, 2.21, 2.23]}, "by_charge": {"+1": {"nearest_atoms_Å": {"In": [2.07, 2.22, 2.44, 2.46]}, "guest_off_its_site_Å": 0.17, "largest_move_of_a_host_atom_Å": 0.14, "the_cell's_moment_μB": 0, "highest_filled_orbital": {"eV": -0.05, "percent_on_the_guest": 15}, "lowest_empty_orbital": {"eV": 3.57, "percent_on_the_guest": 2}}}}, "DD-RSH-CAM": {"moments_and_shares": "Hirshfeld's and Voronoi's, in our DFT code", "nearest_atoms_of_the_replaced_atom_Å": {"In": [2.14, 2.18, 2.21, 2.22]}, "by_charge": {"+1": {"nearest_atoms_Å": {"In": [2.1, 2.25, 2.46, 2.47]}, "guest_off_its_site_Å": 0.18, "largest_move_of_a_host_atom_Å": 0.17, "the_cell's_moment_μB": 0, "highest_filled_orbital": {"eV": 0.11, "percent_on_the_guest": 31}, "lowest_empty_orbital": {"eV": 4.68, "percent_on_the_guest": 2}}}}}, "structure": {"host": {"relaxed_in": "r²SCAN", "relaxed_by": "our DFT code", "cell": {"a": 10.157}, "sites": [["In", "8a", 0, 0, 0], ["In", "24d", 0.2839, 0, 0.25], ["O", "48e", 0.0954, 0.1401, 0.6322]], "starting_structure": "a measured one from the Crystallography Open Database"}, "defect_in_r²SCAN": {"supercell_vectors_Å": [[0.0, 0.0, -10.157], [0.0, 10.157, 0.0], [10.157, 0.0, 0.0]], "the_16_nearest_atoms_from_the_guest_by_charge_Å": {"+1": [["In", -0.84, 1.07, 1.56], ["In", -0.85, -1.54, -1.38], ["In", 1.8, 0.76, -1.42], ["In", 1.44, -1.57, 1.25], ["O", 0.61, -0.16, 2.66], ["O", -1.76, 2.13, -0.01], ["O", 0.53, -0.51, -2.68], ["O", 0.6, -2.76, -0.35], ["O", 2.81, -0.49, 0.06], ["O", -2.15, -0.52, 2.3], ["O", -2.24, -0.16, -2.29], ["O", -2.16, -2.44, 0.09], ["O", 0.6, 2.25, -2.3], ["O", 0.52, 2.61, 2.31], ["O", 2.84, 2.26, -0.37], ["In", -0.83, 1.06, -3.53]]}}}, "notes": {"on all the methods": ["Charges from +1 to −1 were calculated, in a supercell of 80 atoms whose images lie 10.2 Å apart. There, at one mean-value k-point, away from Γ, VASP relaxed 18 defect structures with PBEsol, and then, with r²SCAN, the best at each charge that the defect held. A relaxation stops, often at its first step in the second functional, once it is predicted to gain under 4 meV more in the first or 8 meV in the second (16 after its first step), and that gain is counted. One that runs out of steps may have up to 50 meV left. The size correction (after Kumagai and Oba) uses a static permittivity of 10.5. Of the structures in PBEsol, 4 began from random distortions, at a charge of +1. Where PBEsol left other forms near the best there, the lowest few were relaxed in r²SCAN too. That stage found no clearly lower state that is counted.", "At a charge of −1 the extra electrons spread widely from each of the search's usual starting structures that settled in PBEsol, whose conduction band lies too low. So four distorted starting structures were relaxed again at a k-point where that band lies 1.64 eV higher. None gave a settled structure with those electrons localised in the gap. A DX centre isn't ruled out.", "Only the nearest neighbours are listed, so longer bonds may be left out.", "Every value leaves out spin–orbit coupling, which in r²SCAN hardly changes the host's gap.", "The host was relaxed with its symmetry kept. On a coarser k-mesh that both codes took, VASP's gap with the supercell's PAW files differs from our DFT code's in HSE06 by +0.003 eV (+0.1%), and in DD-RSH-CAM by −0.003 eV (−0.1%).", "DD-RSH-CAM's share of exact exchange comes from the electronic permittivity in r²SCAN, and wasn't made self-consistent. Fitted to the screening in the random-phase approximation on r²SCAN's bands, its inverse range is 1.40 Å⁻¹.", "The search can still miss a lower structure. In 91 settled defects of a random sample, twelve further random starting structures at each charge that they held lowered the least energy at some Fermi level by over 0.1 eV in 11, in r²SCAN's first supercell. The median of those falls was 0.4 eV (17% of the gap), and the largest 1.9 eV. Counting unstable charges too, 27 of 424 states fell by over 0.1 eV. This record's values include no such further random structures.", "To scale any error here, 0.1 eV is 3.8% of this crystal's gap in HSE06. The tests and other runs of ours that the methods' notes cite mostly used earlier builds of the programs."], "on r²SCAN": ["Aligned by the mean electrostatic potential, HSE06's valence-band top lies 0.75 eV below r²SCAN's, and its conduction-band bottom 0.19 eV above r²SCAN's, whose gap is 1.66 eV with the supercell's settings. Unless it is said below, a deep level stays put while those edges move, so its depth changes by that edge's shift.", "With r²SCAN, VASP also relaxed the states that are stable or nearly so in a larger supercell, of 160 atoms whose images lie 14.4 Å apart, and corrected them likewise. That changed their energies by +0.01 eV at +1. The results include those changes, while the structures are the first cell's. Any other charge takes the change of the nearest one that was repeated. Counting from the valence-band top, the first cell alone gave (+1/0) shallow, about 0.026 eV from the conduction-band bottom by a hydrogen-like model.", "The level (+1/0) is shallow: no deeper state of its electron was found by a search that began in PBEsol, and a hydrogen-like model with a calculated band mass of 0.21 free-electron masses binds it by roughly 0.026 eV.", "At a charge of +1, it has 4 In at 2.07 to 2.47 Å, where O had 4 In at 2.14 to 2.23 Å.", "H₂ and O₂ are taken as no richer than at 1000 K and 1 bar, and all else is at 0 K. With the Fermi level less than 1.46 eV above the valence-band top its energy is below zero, so it would form until it had pushed the Fermi level back.", "HSE06 often makes so wide a gap too narrow, by a few tenths of an eV or, in the widest, by over 2 eV, so levels may lie further from one edge or both than is given, and one just inside the true gap may be missed. The edges' error also passes into the formation energies of charged states, and of those with a shallow or localised carrier.", "The chemical potentials rest on energies at 0 K in r²SCAN, by our DFT code, of the elements, the host and any competing phases, each relaxed within its symmetry and searched for lower magnetic states in small cells. Those phases were picked from lists of known and predicted crystals by earlier calculations and learned potentials' estimates, so one may have been missed. Unmeasured cells that seem to be only the host with a little of the guest weren't counted.", "The potentials depend on a compound of which our lists have no measured structure. If it isn't really so stable, the defect would usually cost less."], "on HSE06": ["Our DFT code then relaxed the perfect cell and two of the defect's structures in HSE06, on the same lattice. The perfect cell's atoms hardly moved. The valence-band top and the gap of 2.61 eV are HSE06's by our DFT code for the crystal's own cell, whose atoms were relaxed likewise, but on a k-mesh and with its symmetry kept. That hardly changed the gap.", "At each structure's end our DFT code searched for a lower electronic state, with the net spin free. The atoms were held in that search, so it can miss a state that is lower only once they have moved. For the states that count it found none more than 0.03 eV lower.", "With r²SCAN, VASP also relaxed the states that are stable or nearly so in a larger supercell, of 160 atoms whose images lie 14.4 Å apart, and corrected them likewise. That changed their energies by +0.01 eV at +1. HSE06 wasn't run in that cell, and its energies at those charges are given the same changes. Any other charge takes the change of the nearest one that was repeated.", "As the Fermi level rises through the gap, the defect's charge goes from +1 to 0. (+1/0) is shallow: no deeper state of its electron was found, and a hydrogen-like model with a calculated band mass of 0.21 free-electron masses binds it by roughly 0.026 eV. No negative state was found to be stable in the gap.", "Counting from the valence-band top, the study from r²SCAN's energies, in the same gap, has (+1/0) shallow, about 0.026 eV from the conduction-band bottom by a hydrogen-like model.", "At a charge of +1, it has 4 In at 2.07 to 2.46 Å, where O had 4 In at 2.14 to 2.23 Å.", "In HSE06 some of the charge is in a band at a charge of 0, so that state is left out.", "The defect's own relaxation in HSE06 gained 0.01 eV at +1.", "These further numbers aren't settled. A state at a charge of 0 isn't counted, since some of the charge is in a band. If it is counted, then by HSE06's own states, at +1 and 0, (+1/0) lies 0.72 eV inside the conduction band. The energy of so spread an electron depends on the cell. At its one k-point, the perfect crystal's lowest empty level lies 0.93 eV above the conduction-band bottom, and the electron gains up to 0.12 eV by exchange with itself.", "A shallow level's depth isn't the hybrid's own, since the model takes the mass and permittivity that the study in r²SCAN used. HSE06 often makes so wide a gap too narrow, by a few tenths of an eV or, in the widest, by over 2 eV, so levels may lie further from one edge or both than is given, and one just inside the true gap may be missed."], "on DD-RSH-CAM": ["Our DFT code then relaxed the perfect cell and two of the defect's structures in DD-RSH-CAM, on the same lattice. The perfect cell's atoms moved by up to 0.01 Å, which gained 0.03 eV, and the defect's structures were given the same moves beforehand. The valence-band top and the gap of 3.68 eV are DD-RSH-CAM's by our DFT code for the crystal's own cell, whose atoms were relaxed likewise, but on a k-mesh and with its symmetry kept. That hardly changed the gap. DD-RSH-CAM's share of exact exchange falls from 100% at short range to 23% at long range, which is the inverse of the crystal's electronic permittivity, and is half way between at 0.3 Å.", "At each structure's end our DFT code searched for a lower electronic state, with the net spin free. The atoms were held in that search, so it can miss a state that is lower only once they have moved. For the states that count it found none more than 0.03 eV lower.", "With r²SCAN, VASP also relaxed the states that are stable or nearly so in a larger supercell, of 160 atoms whose images lie 14.4 Å apart, and corrected them likewise. That changed their energies by +0.01 eV at +1. DD-RSH-CAM wasn't run in that cell, and its energies at those charges are given the same changes. Any other charge takes the change of the nearest one that was repeated.", "As the Fermi level rises through the gap, the defect's charge goes from +1 to 0. (+1/0) is shallow: no deeper state of its electron was found, and a hydrogen-like model with a calculated band mass of 0.21 free-electron masses binds it by roughly 0.026 eV. No negative state was found to be stable in the gap.", "Counting from the valence-band top, the study from r²SCAN's energies, in HSE06's gap of 2.6 eV, has (+1/0) shallow, about 0.026 eV from the conduction-band bottom by a hydrogen-like model.", "At a charge of +1, it has 4 In at 2.10 to 2.47 Å, where O had 4 In at 2.14 to 2.22 Å.", "In DD-RSH-CAM some of the charge is in a band at a charge of 0, so that state is left out.", "The defect's own relaxation in DD-RSH-CAM gained 0.02 eV at +1.", "These further numbers aren't settled. A state at a charge of 0 isn't counted, since some of the charge is in a band. If it is counted, then by DD-RSH-CAM's own states, at +1 and 0, (+1/0) lies 0.46 eV inside the conduction band. The energy of so spread an electron depends on the cell. At its one k-point, the perfect crystal's lowest empty level lies 0.96 eV above the conduction-band bottom, and the electron gains up to 0.41 eV by exchange with itself.", "A shallow level's depth isn't the hybrid's own, since the model takes the mass and permittivity that the study in r²SCAN used. In our tests on oxides of Zn, Cd or main-group metals, DD-RSH-CAM's gap was usually wider than the measured one, in nine of them by 0.7 eV on average. So this gap may be too wide, and levels may lie nearer one edge or both than is given."]}, "run_times": ["HSE06 single point, with a search for lower states, in our DFT code (80 atoms): 14 s on one H100.", "HSE06 relaxation, with a search for lower states, in our DFT code, 3 runs (80 atoms): 12 to 20 s each on one H200.", "HSE06 band edges of the host in our DFT code (40 atoms): 54 s on 16 vCPUs (AMD EPYC).", "HSE06 relaxation of the host's own cell in our DFT code (40 atoms): 105 s on 8 vCPUs (AMD EPYC).", "HSE06 band edges of the host in our DFT code (40 atoms): 225 s on 8 vCPUs (Intel Xeon).", "DD-RSH-CAM single point, with a search for lower states, in our DFT code (80 atoms): 454 s on 8 vCPUs (AMD EPYC).", "DD-RSH-CAM relaxation, with a search for lower states, in our DFT code, 3 runs (80 atoms): 15 to 27 s each on one H200.", "DD-RSH-CAM band edges of the host in our DFT code (40 atoms): 102 s on 16 vCPUs (AMD EPYC).", "DD-RSH-CAM relaxation of the host's own cell in our DFT code (40 atoms): 226 s on 8 vCPUs (Intel Xeon).", "DD-RSH-CAM band edges of the host in our DFT code (40 atoms): 318 s on 8 vCPUs (AMD EPYC).", "HSE06 single point of a reference in our DFT code, 2 runs (2 atoms): 5 to 10 s each on 8 vCPUs (AMD EPYC).", "r²SCAN single point, with a search for lower states, in our DFT code, 2 runs (80 atoms): 42 to 63 s each on 8 vCPUs (AMD EPYC, Intel Xeon).", "r²SCAN single point of a reference in our DFT code, 2 runs (2 atoms): 4 to 9 s each on 8 vCPUs (AMD EPYC)."]}